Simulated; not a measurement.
{"material": "amorphous Zn₅₂Ga₃₈Si₁₀ oxide", "nominal_atomic_percent": {"Ga": 16.59, "O": 56.33, "Si": 4.37, "Zn": 22.71}, "how_its_cells_were_made": "The learned potential PET-MAD-S 1.6 cooled 6 melts of about 96 atoms (starting temperature 2900 to 3300 K) at 63 to 73 K/ps, with its pressure corrected to DFT's, to 45% of their starting temperature, and then to 300 K in a few ps. VASP, in r²SCAN+rVV10 without spin, then relaxed each glass's atoms and volume at 0 K. Springs kept the hot anions from pairing. So fast a quench leaves more disorder than a real glass has, and the composition may really crystallise or unmix.", "cell": "Number 5 of 6. One cell's values scatter about the glass's.", "atoms_in_the_cell": {"Ga": 16, "O": 54, "Si": 4, "Zn": 22}, "structure": {"method": "A learned potential's quench, last relaxed in r²SCAN+rVV10 by our DFT code.", "cubic_cell_side_angstrom": 10.49, "positions_angstrom": {"Ga": [[2.62, 6.33, 2.99], [7.56, 8.31, 2.89], [8.28, 1.26, 3.7], [8.18, 6.32, 7.87], [6.37, 3.95, 9.72], [4.49, 2.89, 7.01], [6.41, 6.32, 5.27], [2.64, 7.49, 0.05], [8.26, 6.01, 0.35], [10.04, 8.7, 10.23], [5.44, 9.92, 3.24], [0.21, 4.43, 1.75], [3.29, 6.43, 5.68], [4.72, 4.03, 3.92], [7.45, 9.06, 6.1], [0.25, 9.84, 2.53]], "O": [[0.66, 8.81, 1.16], [8.86, 7.34, 9.66], [3.51, 6.55, 1.41], [10.2, 7.92, 6.45], [10.21, 1.49, 10.35], [2.98, 1.53, 10.31], [1.27, 9.98, 5.8], [3.52, 1.36, 7.18], [0.99, 6.02, 2.29], [8.47, 9.79, 0.29], [9.98, 5.67, 7.66], [1.93, 0.13, 2.9], [8.59, 0.97, 8.35], [5.27, 3.05, 5.35], [5.88, 7.62, 10.02], [3.28, 5.13, 4.3], [7.33, 7.98, 7.58], [7.59, 5.4, 6.31], [0.65, 1.8, 8.01], [6.17, 5.21, 3.82], [2.69, 7.6, 4.31], [10.3, 8.64, 3.92], [5.8, 8.27, 2.32], [4.96, 6.86, 6.29], [9.84, 0.92, 2.8], [8.56, 7.05, 2.09], [1.1, 7.46, 9.52], [7.5, 2.29, 2.43], [6.17, 2.95, 7.89], [7.36, 7.82, 4.72], [0.17, 9.78, 8.77], [3.55, 6.49, 9.12], [7.5, 5.23, 9.15], [1.48, 3.12, 1.64], [9.75, 4.88, 0.27], [6.87, 2.32, 10.43], [4.52, 3.19, 2.35], [4.39, 10.08, 4.65], [0.02, 5.67, 5.06], [7.32, 10.15, 3.43], [1.06, 2.54, 4.96], [4.5, 4.13, 9.92], [8.41, 2.47, 5.17], [9.04, 10.07, 5.71], [3.56, 9.09, 7.68], [4.88, 0.3, 1.73], [9.41, 4.31, 3.07], [3.62, 4.45, 7.4], [5.65, 10.22, 9.21], [1.87, 6.6, 6.84], [1.95, 4.4, 9.54], [3.3, 9.19, 0.06], [6.75, 5.09, 1.05], [6.55, 0.11, 6.44]], "Si": [[10.13, 0.85, 8.85], [3.39, 4.89, 8.95], [0.31, 6.39, 6.46], [10.38, 9.2, 5.47]], "Zn": [[0.4, 5.64, 9.4], [4.64, 10.29, 6.53], [1.66, 1.47, 6.41], [9.97, 6.59, 3.38], [5.8, 1.98, 1.54], [7.52, 4.27, 2.66], [2.61, 9.5, 4.39], [1.72, 8.59, 7.96], [6.67, 1.22, 8.81], [3.33, 3.24, 0.88], [3.68, 0.19, 9.01], [5.44, 6.54, 1.13], [8.51, 1.26, 0.81], [7.02, 3.59, 6.14], [1.2, 1.96, 3.18], [1.34, 2.53, 9.85], [8.24, 1.19, 6.55], [5.26, 9.28, 0.44], [2.88, 0.19, 1.24], [4.92, 7.69, 8.25], [10.09, 3.74, 4.82], [7.34, 8.85, 9.46]]}}, "density": {"method": "The volume that VASP's r²SCAN+rVV10 gave after the learned potential's quench.", "known_error": "It was 4% from the measured density (root mean square) in 45 oxide glasses and dense films.", "g_per_cm3": 5.08}, "thermal_conductivity": {"method": "Calculated by the harmonic theory of Allen and Feldman, in r²SCAN+rVV10 without spin, by our plane-wave PAW DFT code. That relaxed the cell's atoms again at its volume, to 0.003 eV/Å, and found its force constants by perturbation theory, at 500 eV and Γ. They were interpolated to 4×4×4 wavevectors, with the long-ranged forces of the Born charges. A mode's diffusivity sums its couplings to the others by the heat flux, and we gave that sum's delta function a Gaussian's standard deviation of 1.1 meV, which is four spacings of the lower half of the modes. The modes have Bose–Einstein statistics, and the structure is frozen at every temperature. Anharmonicity, the long free paths of sound waves, any electrons' heat and a film's interfaces are left out.", "known_error": "It usually reads low, and it failed its check on films. For about 55 bulk oxide glasses at room temperature, it gave a median 0.8 of the measured value, and 0.65 to 1.1 for eight in ten. About a quarter of those were measured as diffusivities, which we multiplied by our own heat capacities. For 19 oxide and nitride films the median was 0.8 too, but that range was 0.5 to 1.6, and it predicted the changes between one laboratory's films no better than assuming none. In–Zn and In–Ga–Zn oxides read 0.45 to 0.75, and no oxide of Hf or Zr could be checked. Other temperatures are nearly unchecked, and the cold values can be much lower still, as Si₃N₄'s was at 100 K.", "at_300_k_w_per_m_k": 0.757, "along_x_y_and_z_at_300_k_w_per_m_k": [0.788, 0.683, 0.799], "by_temperature_w_per_m_k": {"100 K": 0.467, "150 K": 0.591, "200 K": 0.669, "250 K": 0.721, "300 K": 0.757, "400 K": 0.8, "500 K": 0.824, "600 K": 0.838}}, "dielectric_response": {"method": "Perturbation theory in r²SCAN+rVV10 by our DFT code, on a shifted 2×2×2 mesh, with the ions' part from the harmonic modes at Γ. One soft mode can dominate that part in a cell.", "known_error": "These weren't themselves checked against measurements. In 356 oxide cells both constants were a median 2% above those of a method in VASP, whose static constant erred by about 25% against measured oxides. That one was 1.6 to 1.8 times too high for five of nine films with much La or Zr, and only 0.4 to 0.6 of the four highest measured constants, those of Nb₂O₅, SrTa₂O₆, LaLuO₃ and a bismuth borate.", "electronic_dielectric_constant": 3.61, "static_dielectric_constant": 11.8, "mean_born_charges_e": {"Ga": 2.85, "O": -1.95, "Si": 3.22, "Zn": 2.13}}, "run_times": ["r²SCAN+rVV10 relaxation, perturbation theory with a field and Allen–Feldman sums in our DFT code (96 atoms): 621 s on 16 vCPUs (AMD EPYC)."]}